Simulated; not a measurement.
{"formula": "Na3Pu3TaS8", "space_group": "R-3m", "property": "magnetic ground state among collinear orders", "method": {"name": "r²SCAN", "program": "dft", "known_error": "On compounds of Ce, Yb and the actinides in our tests, it told rightly whether a magnet has a net moment or is an antiferromagnet in 29 of 41, and gave moments to 30 of 43 that have no magnetic order."}, "notes": ["The moments are spins alone, and a site's is that within a sphere whose radius is about 0.4 of its atom's shortest bond.", "A label such as S1 counts that element's sites, in the structure's order.", "The values with spin–orbit coupling rest on a further run, with no atom moved and the spins started along c. All the others leave it out. A small change in an actinide's spin doesn't show that the coupling matters little.", "The polarisation is averaged over about 0.1 eV.", "A partly filled 5f shell has several states in r²SCAN, and a calculation can end in one that is up to 0.1 eV per atom above the lowest, with another gap and another ranking of the magnetic orders.", "The moments on plutonium are the spins alone, without the orbital moment, which opposes the spin and is usually as large or larger. The real moments on plutonium, and their order, may be quite different, or they may vanish. With five 5f electrons plutonium's real moment is about 1 μB at most, and with six it is zero, so a larger spin here doesn't mean a larger real moment.", "r²SCAN can give a metal moments that are too large, or that the real one lacks, and can choose the wrong order."], "caution": "Some of these results are doubtful; see the notes after them.", "structure": {"cell": {"a": 7.953, "c": 19.938}, "sites": [["Na", "9d", 0.5, 0, 0.5], ["Pu", "9e", 0.5, 0, 0], ["Ta", "3a", 0, 0, 0], ["S", "6c", 0, 0, 0.2542], ["S", "18h", 0.1498, 0.8502, 0.0712]], "relaxed_in": "r²SCAN", "starting_structure": "a calculated one from the Alexandria database"}, "values": {"magnetic_order": "ferromagnetic", "kind_of_order_is_decided_in_this_method": false, "net_moment_μB_per_formula_unit": 16.0, "magnetisation_T": 0.51, "site_moments_μB": {"Pu": 4.79, "Ta": 0.4, "S1": -0.06, "S2": -0.05}, "spin_polarisation_at_fermi_level_percent": 100, "whole_band_gap_of_the_insulating_spin_eV": 2.67, "with_spin_orbit": {"sizes_of_spin_moments_μB": {"Pu": 4.58, "Ta": 0.42}, "net_spin_moment_μB_per_formula_unit": 15.5}, "without_it_on_the_same_k_points": {"sizes_of_spin_moments_μB": {"Pu": 4.79, "Ta": 0.41}, "net_spin_moment_μB_per_formula_unit": 16.0}, "list_of_orders": [{"order": "parallel spins", "energy_meV_per_magnetic_atom": 0}, {"order": "spins opposed in none of the Pu–Pu pairs at 3.98 Å and all at 7.03 Å", "energy_meV_per_magnetic_atom": 1.3}, {"order": "spins opposed in 2/3 of the Pu–Pu pairs at 3.98 Å and 2/3 at 7.03 Å", "energy_meV_per_magnetic_atom": 19.1}, {"order": "spins opposed in 1/3 of the Pu–Pu pairs at 3.98 Å and 2/3 at 7.03 Å (0.2 μB on Ta)", "energy_meV_per_magnetic_atom": 24}]}, "ground_state": {"method": "r²SCAN", "program": "dft", "energy_above_hull_meV_per_atom": 53}, "notes_on_the_results": {"notes": ["By their coarse meshes of k-points, the list's energies can be several meV off.", "The magnetic order is undecided, since the lowest states are too close to rank with confidence. One of them has opposed spins and no net moment, and the values are for another.", "This is the lowest state found from 14 collinear starts. The list's distances and energies, per Pu or Ta atom, are from rougher runs with fewer k-points, on the structure relaxed from parallel spins. With the full k-points, and relaxed only where that promised a gain, the best other state lies 1.1 meV per Pu or Ta atom higher. The list leaves out further states, from +25 up.", "The Ta ions lie on a symmetry axis and, by a rough count from the net moment, may have their d level partly filled. Uniform strains that split it led to no clearly lower state, but no run started from a Jahn–Teller distortion that alternates from ion to ion. So r²SCAN could have missed a gap that needs such a distortion, or an order of the orbitals or charges.", "It is a half-metal, with its gap in the minority spin. r²SCAN puts the filled 5f levels of plutonium too high and the empty ones too low, which can close a gap, and then makes its magnetic order and spin polarisation unreliable.", "Spin–orbit coupling takes the ground state's density of states at the Fermi level from 0.48 to 0.30 per eV per atom."]}}